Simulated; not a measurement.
{"material": "amorphous Mg₀.₉Ge₀.₁O₁.₁ on InGaAs₂", "family": "amorphous insulators on silicon, germanium and other cubic channels", "design": {"channel": "InGaAs2", "host": "Mg", "guest": "Ge", "share": 0.1, "nitrogen": 0}, "what": "one periodic stack of amorphous Mg₀.₉Ge₀.₁O₁.₁ and InGaAs₂(001), with two interfaces", "formula": "Ga24In24Mg76As40Ge8O104", "method": "A stack is periodic, with two abrupt interfaces on InGaAs₂(001), and has no native oxide, interlayer, hydrogen or fixed charge. Both of the channel's faces end in Ga and In. The insulator has just enough extra anions to take the electrons of the faces' cut bonds. The channel is an unstrained, ordered cell of eight atoms, and not a random alloy. The insulator was melted and quenched between the faces by the learned potential PET-MAD, with every mass set to 25 u, under restraints that keep the channel whole, its back bonds free of anions, the anions apart and the film unpolarised. Then r²SCAN relaxed it for up to about eight steps at one k-point, with the channel's inner planes held, and lined up the two sides by the potentials at their atoms. The insulator's edges are medians over 6 cells of the glass alone, which PET-MAD quenched and r²SCAN relaxed. They are from PBE0 with 1/ε∞ of exact exchange, in one snapshot of PET-MAD's zero-point and 300 K vibrations. The channel's edges are HSE06's at r²SCAN's lattice, with the valence edge raised as spin–orbit coupling raises r²SCAN's. The code is our DFT code, but for the channel's lattice and spin–orbit shift and the glass's ε∞, which are VASP's.", "check_against_measurements": {"summary": "This method failed its check, against internal photoemission from one group on 12 channels and photoemission from seven groups on silicon. Between channels, a change in the insulator's conduction edge over the channel's valence edge was 0.68 eV off (root mean square), where 0.5 was allowed and predicting no change gives 0.70. A change of insulator was 0.69 eV off for electrons, against 0.64, and 0.87 for holes, against 0.92. Without silica, both were about twice as far off as predicting no change. Against internal photoemission, the conduction edges of insulators other than silica lay 0.5 eV too low on silicon, on average, and 0.5 eV too high on germanium. Barriers for holes were 0.7 eV too high on average, and Al₂O₃'s and HfO₂'s on silicon 0.9 to 2.3 eV too high. Nine of the alloy channels weren't compared, SiGe among them. The channel's gap, which the barrier for electrons subtracts, is unchecked, as are the density, the permittivity and the bonds.", "properties": {}}, "caveats": ["The potential feels no long-range field, and it sets where the ions near the interface end up, and so the interface's dipole. Melting eight pairs again in r²SCAN moved their mean barriers by up to 0.7 eV, and the standard errors leave that out.", "A stack has a gap if r²SCAN gives it over 0.3 eV at its one k-point. The others are averaged in, and the mean is unsound if they are the majority.", "By our own rule, a cell is partly crystallised if its cations' strongest Bragg peak is over half a perfect crystal's. Glassy ones have 0.15 to 0.4 of it, and some lie between.", "The hybrid's gaps of these glasses can miss those of real films by about 2 eV either way. Silica's is 9.9 eV against a measured 8.9 (Afanas'ev and Stesmans, 2000)."], "this_stack": {"electron_barrier_ev": 1.998, "hole_barrier_ev": 3.224, "r2scan_gap_at_one_k_point_ev": 1.346}, "mean_of_all_stacks": {"electron_barrier_ev": 2.107, "hole_barrier_ev": 3.115, "percent_with_a_gap": 90.0}, "partly_crystallised": false, "strongest_bragg_peak_of_the_cations": 0.169, "mean_atom_of_the_channel_faces": {"bonds_to_insulator_anions": 2.25, "bonds_to_insulator_cations": 0.688, "bonds_along_the_face": 0.0, "share_with_under_four_bonds": 0.062}, "largest_force_left_ev_angstrom": 0.185, "quench_ps": 14.4, "structure_from_learned_potential": {"lattice_angstrom": [[11.782, 0.0, 0.0], [0.0, 11.782, 0.0], [0.0, 0.0, 33.306]], "sites_fractional": [["Ga", 0.023, 0.007, 0.4402], ["In", 0.2637, 0.2288, 0.4453], ["Ga", 0.9669, 0.474, 0.4382], ["In", 0.2826, 0.7898, 0.4565], ["Ga", 0.4946, 0.0422, 0.4564], ["In", 0.7326, 0.2379, 0.4472], ["Ga", 0.5134, 0.5345, 0.4378], ["In", 0.7446, 0.7446, 0.4369], ["As", 0.1154, 0.3636, 0.4024], ["As", 0.3983, 0.1283, 0.3951], ["As", 0.1257, 0.8669, 0.4003], ["As", 0.3738, 0.6429, 0.4016], ["As", 0.6135, 0.3774, 0.3982], ["As", 0.8845, 0.1272, 0.4015], ["As", 0.6056, 0.8824, 0.4015], ["As", 0.8909, 0.6274, 0.3969], ["Ga", 0.9998, 0.2491, 0.3547], ["In", 0.2522, 0.001, 0.3546], ["Ga", 0.0063, 0.7543, 0.3533], ["In", 0.2457, 0.4984, 0.3569], ["Ga", 0.5032, 0.2561, 0.352], ["In", 0.7479, 0.9972, 0.3563], ["Ga", 0.5044, 0.7558, 0.3547], ["In", 0.7501, 0.5, 0.3536], ["As", 0.1151, 0.125, 0.3095], ["As", 0.385, 0.375, 0.3095], ["As", 0.1151, 0.625, 0.3095], ["As", 0.385, 0.875, 0.3095], ["As", 0.6151, 0.125, 0.3095], ["As", 0.885, 0.375, 0.3095], ["As", 0.6151, 0.625, 0.3095], ["As", 0.885, 0.875, 0.3095], ["Ga", 0.0, 0.0, 0.2653], ["In", 0.25, 0.25, 0.2653], ["Ga", 0.0, 0.5, 0.2653], ["In", 0.25, 0.75, 0.2653], ["Ga", 0.5, 0.0, 0.2653], ["In", 0.75, 0.25, 0.2653], ["Ga", 0.5, 0.5, 0.2653], ["In", 0.75, 0.75, 0.2653], ["As", 0.1151, 0.375, 0.2211], ["As", 0.385, 0.125, 0.2211], ["As", 0.1151, 0.875, 0.2211], ["As", 0.385, 0.625, 0.2211], ["As", 0.6151, 0.375, 0.2211], ["As", 0.885, 0.125, 0.2211], ["As", 0.6151, 0.875, 0.2211], ["As", 0.885, 0.625, 0.2211], ["Ga", 0.0, 0.25, 0.1769], ["In", 0.25, 0.0, 0.1769], ["Ga", 0.0, 0.75, 0.1769], ["In", 0.25, 0.5, 0.1769], ["Ga", 0.5, 0.25, 0.1769], ["In", 0.75, 0.0, 0.1769], ["Ga", 0.5, 0.75, 0.1769], ["In", 0.75, 0.5, 0.1769], ["As", 0.1151, 0.125, 0.1327], ["As", 0.385, 0.375, 0.1327], ["As", 0.1151, 0.625, 0.1327], ["As", 0.385, 0.875, 0.1327], ["As", 0.6151, 0.125, 0.1327], ["As", 0.885, 0.375, 0.1327], ["As", 0.6151, 0.625, 0.1327], ["As", 0.885, 0.875, 0.1327], ["Ga", 0.0008, 0.0037, 0.0869], ["In", 0.25, 0.2478, 0.0876], ["Ga", 0.9947, 0.5083, 0.0891], ["In", 0.2461, 0.7545, 0.0855], ["Ga", 0.4985, 0.0031, 0.0895], ["In", 0.7593, 0.2403, 0.0874], ["Ga", 0.502, 0.5026, 0.0904], ["In", 0.7466, 0.7512, 0.0864], ["As", 0.1276, 0.3979, 0.0473], ["As", 0.3862, 0.1222, 0.042], ["As", 0.1124, 0.8845, 0.0378], ["As", 0.4024, 0.637, 0.0444], ["As", 0.6133, 0.3717, 0.049], ["As", 0.9103, 0.1393, 0.0398], ["As", 0.615, 0.8917, 0.0438], ["As", 0.884, 0.6277, 0.0408], ["Ga", 0.02, 0.3192, 0.9932], ["In", 0.265, 0.9983, 0.9917], ["Ga", 0.9747, 0.7754, 0.9941], ["In", 0.2852, 0.4973, 0.003], ["Ga", 0.4927, 0.2666, 0.0024], ["In", 0.7817, 0.9942, 0.0046], ["Ga", 0.4886, 0.7833, 0.9987], ["In", 0.7571, 0.4752, 0.0044], ["O", 0.9432, 0.4718, 0.5904], ["Ge", 0.7153, 0.7209, 0.8498], ["O", 0.4159, 0.1599, 0.829], ["Mg", 0.8329, 0.4151, 0.9247], ["O", 0.5415, 0.2638, 0.6442], ["Mg", 0.2289, 0.0125, 0.6706], ["O", 0.2947, 0.3302, 0.4984], ["Mg", 0.5658, 0.5264, 0.8467], ["O", 0.3774, 0.3583, 0.9804], ["O", 0.7437, 0.8096, 0.4999], ["Mg", 0.6785, 0.1177, 0.7526], ["Mg", 0.4506, 0.1393, 0.6152], ["Mg", 0.4396, 0.8387, 0.9189], ["Mg", 0.8579, 0.2662, 0.7695], ["Mg", 0.1003, 0.2523, 0.5711], ["O", 0.4425, 0.5058, 0.5796], ["Mg", 0.9469, 0.7764, 0.7997], ["Mg", 0.5974, 0.101, 0.9258], ["Mg", 0.7004, 0.2486, 0.8431], ["O", 0.9499, 0.0003, 0.4931], ["Mg", 0.8767, 0.0745, 0.5939], ["Mg", 0.9527, 0.0035, 0.751], ["O", 0.686, 0.2848, 0.7822], ["Mg", 0.6451, 0.937, 0.5924], ["O", 0.7685, 0.7083, 0.9057], ["O", 0.694, 0.9591, 0.7102], ["O", 0.7353, 0.027, 0.9455], ["Mg", 0.2827, 0.0222, 0.5027], ["Mg", 0.4379, 0.858, 0.6409], ["O", 0.0358, 0.3048, 0.5206], ["O", 0.3622, 0.751, 0.599], ["O", 0.112, 0.1318, 0.6894], ["Mg", 0.2075, 0.7386, 0.6362], ["Mg", 0.118, 0.1984, 0.7448], ["O", 0.481, 0.9966, 0.9063], ["O", 0.626, 0.628, 0.4637], ["Mg", 0.6829, 0.4671, 0.4893], ["O", 0.5633, 0.2388, 0.9545], ["Mg", 0.1026, 0.6538, 0.5174], ["Ge", 0.3326, 0.5741, 0.6806], ["Mg", 0.3137, 0.2303, 0.5485], ["O", 0.1334, 0.8343, 0.8277], ["Mg", 0.1114, 0.5001, 0.6812], ["Ge", 0.8035, 0.9828, 0.6753], ["O", 0.7173, 0.8764, 0.8645], ["Mg", 0.7279, 0.7364, 0.6476], ["O", 0.6468, 0.0682, 0.4712], ["Mg", 0.0224, 0.4484, 0.7644], ["Mg", 0.5753, 0.9681, 0.8551], ["O", 0.3615, 0.2703, 0.8954], ["O", 0.9357, 0.9289, 0.6919], ["O", 0.969, 0.0714, 0.8825], ["O", 0.8366, 0.2869, 0.8871], ["Mg", 0.2144, 0.7361, 0.9452], ["Mg", 0.1158, 0.1349, 0.898], ["Mg", 0.6265, 0.6216, 0.9226], ["O", 0.9622, 0.678, 0.8471], ["O", 0.9919, 0.5488, 0.716], ["O", 0.4918, 0.4675, 0.488], ["O", 0.2873, 0.1125, 0.6268], ["Mg", 0.4744, 0.3, 0.4982], ["O", 0.4791, 0.2327, 0.5619], ["O", 0.5236, 0.1094, 0.7337], ["O", 0.2431, 0.1041, 0.941], ["O", 0.2365, 0.5689, 0.9496], ["Mg", 0.1873, 0.8937, 0.7729], ["Mg", 0.3253, 0.3741, 0.7566], ["O", 0.2224, 0.5466, 0.5384], ["Ge", 0.3996, 0.8205, 0.5531], ["Mg", 0.7646, 0.9837, 0.5035], ["O", 0.0909, 0.0561, 0.7799], ["Mg", 0.4036, 0.8117, 0.7259], ["O", 0.7378, 0.0588, 0.5589], ["Mg", 0.7874, 0.0117, 0.8319], ["Mg", 0.1579, 0.4193, 0.506], ["O", 0.959, 0.2276, 0.6005], ["O", 0.843, 0.3973, 0.4622], ["O", 0.7834, 0.8992, 0.6308], ["O", 0.3378, 0.7225, 0.6806], ["O", 0.6922, 0.3405, 0.5877], ["Mg", 0.5454, 0.009, 0.6882], ["Mg", 0.6841, 0.871, 0.7652], ["Mg", 0.3331, 0.5837, 0.8983], ["Mg", 0.2755, 0.2704, 0.946], ["O", 0.1559, 0.8059, 0.5007], ["Mg", 0.3539, 0.0948, 0.8889], ["O", 0.951, 0.5108, 0.9045], ["Mg", 0.1266, 0.6565, 0.8403], ["Mg", 0.2092, 0.2454, 0.6532], ["Mg", 0.9453, 0.1997, 0.6916], ["O", 0.9893, 0.3052, 0.7368], ["Mg", 0.0517, 0.1422, 0.5054], ["Mg", 0.1831, 0.655, 0.7563], ["O", 0.6833, 0.1056, 0.8726], ["O", 0.432, 0.9106, 0.8294], ["O", 0.2141, 0.044, 0.8597], ["Mg", 0.465, 0.0354, 0.7885], ["O", 0.9268, 0.3912, 0.8143], ["Mg", 0.4623, 0.7623, 0.8038], ["O", 0.3848, 0.9507, 0.6903], ["O", 0.314, 0.9398, 0.5534], ["O", 0.308, 0.7619, 0.7706], ["O", 0.1523, 0.088, 0.4627], ["O", 0.8598, 0.1767, 0.8198], ["O", 0.8452, 0.8465, 0.9773], ["O", 0.7135, 0.4713, 0.7309], ["Mg", 0.2757, 0.8799, 0.8529], ["O", 0.3965, 0.9213, 0.4718], ["O", 0.5661, 0.7648, 0.95], ["O", 0.6867, 0.4773, 0.9463], ["O", 0.8144, 0.1208, 0.6518], ["Mg", 0.7359, 0.8576, 0.9286], ["O", 0.075, 0.3601, 0.6542], ["O", 0.0474, 0.7349, 0.9473], ["O", 0.3671, 0.4083, 0.8208], ["Mg", 0.6535, 0.2072, 0.548], ["O", 0.1807, 0.1233, 0.5443], ["O", 0.5683, 0.7546, 0.6396], ["Ge", 0.6138, 0.4076, 0.7625], ["O", 0.1954, 0.5292, 0.872], ["O", 0.5474, 0.8526, 0.5517], ["Mg", 0.4836, 0.6308, 0.6171], ["O", 0.9025, 0.9339, 0.8012], ["O", 0.0583, 0.7754, 0.7501], ["O", 0.5619, 0.7062, 0.8493], ["O", 0.8376, 0.3698, 0.6593], ["Mg", 0.9617, 0.7207, 0.7043], ["O", 0.7621, 0.7374, 0.7958], ["O", 0.5685, 0.343, 0.8619], ["Mg", 0.7106, 0.2631, 0.6404], ["O", 0.4018, 0.1432, 0.4884], ["Mg", 0.0423, 0.9859, 0.8345], ["O", 0.1767, 0.8987, 0.6352], ["O", 0.3063, 0.7595, 0.8952], ["Mg", 0.0109, 0.8844, 0.6356], ["Mg", 0.7682, 0.4889, 0.5838], ["Mg", 0.5721, 0.7693, 0.4992], ["Mg", 0.5247, 0.365, 0.5947], ["Mg", 0.2705, 0.4821, 0.5904], ["O", 0.2529, 0.5206, 0.7211], ["Mg", 0.9187, 0.4285, 0.5165], ["Mg", 0.2383, 0.1276, 0.8076], ["O", 0.4874, 0.3639, 0.741], ["O", 0.5346, 0.0026, 0.6291], ["O", 0.3139, 0.2734, 0.7002], ["Ge", 0.945, 0.2707, 0.8488], ["O", 0.7924, 0.6784, 0.6993], ["O", 0.1161, 0.3222, 0.9493], ["Mg", 0.0219, 0.8789, 0.5319], ["O", 0.0358, 0.524, 0.4864], ["O", 0.0307, 0.7162, 0.6464], ["O", 0.2076, 0.2839, 0.7838], ["O", 0.2265, 0.5624, 0.6412], ["O", 0.786, 0.5293, 0.5284], ["O", 0.0879, 0.2782, 0.8623], ["Mg", 0.1092, 0.4742, 0.9181], ["O", 0.407, 0.7175, 0.513], ["Mg", 0.8263, 0.1173, 0.9063], ["O", 0.6483, 0.2985, 0.4988], ["Mg", 0.9529, 0.6448, 0.6013], ["Ge", 0.9523, 0.3596, 0.6249], ["O", 0.4902, 0.5333, 0.9024], ["O", 0.9748, 0.7215, 0.5489], ["O", 0.35, 0.8423, 0.9735], ["O", 0.236, 0.3226, 0.592], ["O", 0.4538, 0.5067, 0.6639], ["Mg", 0.4606, 0.3434, 0.6851], ["O", 0.6433, 0.0078, 0.7969], ["O", 0.5793, 0.5316, 0.7884], ["O", 0.1304, 0.5412, 0.7945], ["Mg", 0.6738, 0.6403, 0.7514], ["Mg", 0.8366, 0.5118, 0.6977], ["O", 0.0086, 0.9721, 0.5833], ["Ge", 0.4278, 0.2991, 0.8484], ["O", 0.3081, 0.0305, 0.7653], ["Mg", 0.935, 0.6785, 0.9065], ["Mg", 0.3898, 0.5518, 0.5245], ["Mg", 0.5427, 0.3855, 0.9245], ["O", 0.7843, 0.6493, 0.6004], ["O", 0.7317, 0.5622, 0.8528], ["O", 0.8794, 0.3636, 0.9784], ["Mg", 0.1924, 0.4102, 0.8291], ["O", 0.8419, 0.1274, 0.7342], ["Mg", 0.1938, 0.0075, 0.5889], ["Mg", 0.3666, 0.126, 0.7227], ["O", 0.5521, 0.775, 0.7526], ["Mg", 0.8922, 0.5279, 0.8476], ["Mg", 0.811, 0.692, 0.5386]]}, "structure_after_r2scan": {"lattice_angstrom": [[11.782, 0.0, 0.0], [0.0, 11.782, 0.0], [0.0, 0.0, 33.306]], "sites_fractional": [["Ga", 0.0192, 0.9933, 0.4391], ["In", 0.257, 0.2144, 0.4456], ["Ga", 0.9573, 0.4625, 0.4386], ["In", 0.2798, 0.773, 0.4579], ["Ga", 0.4939, 0.0261, 0.4545], ["In", 0.7271, 0.2292, 0.4465], ["Ga", 0.505, 0.5214, 0.4383], ["In", 0.7325, 0.7316, 0.4395], ["As", 0.1106, 0.3563, 0.4026], ["As", 0.3951, 0.1229, 0.3946], ["As", 0.1253, 0.8567, 0.4], ["As", 0.3709, 0.6349, 0.4014], ["As", 0.6104, 0.3704, 0.3978], ["As", 0.884, 0.1219, 0.4016], ["As", 0.6049, 0.8742, 0.4002], ["As", 0.8864, 0.6237, 0.3986], ["Ga", 0.9968, 0.245, 0.3546], ["In", 0.2476, 0.9965, 0.355], ["Ga", 0.0021, 0.7495, 0.3537], ["In", 0.2411, 0.4931, 0.3575], ["Ga", 0.4996, 0.2522, 0.3518], ["In", 0.7465, 0.994, 0.3566], ["Ga", 0.5006, 0.7507, 0.3547], ["In", 0.7475, 0.4976, 0.3546], ["As", 0.1151, 0.125, 0.3095], ["As", 0.385, 0.375, 0.3095], ["As", 0.1151, 0.625, 0.3095], ["As", 0.385, 0.875, 0.3095], ["As", 0.6151, 0.125, 0.3095], ["As", 0.885, 0.375, 0.3095], ["As", 0.6151, 0.625, 0.3095], ["As", 0.885, 0.875, 0.3095], ["Ga", 0.0, 0.0, 0.2653], ["In", 0.25, 0.25, 0.2653], ["Ga", 0.0, 0.5, 0.2653], ["In", 0.25, 0.75, 0.2653], ["Ga", 0.5, 0.0, 0.2653], ["In", 0.75, 0.25, 0.2653], ["Ga", 0.5, 0.5, 0.2653], ["In", 0.75, 0.75, 0.2653], ["As", 0.1151, 0.375, 0.2211], ["As", 0.385, 0.125, 0.2211], ["As", 0.1151, 0.875, 0.2211], ["As", 0.385, 0.625, 0.2211], ["As", 0.6151, 0.375, 0.2211], ["As", 0.885, 0.125, 0.2211], ["As", 0.6151, 0.875, 0.2211], ["As", 0.885, 0.625, 0.2211], ["Ga", 0.0, 0.25, 0.1769], ["In", 0.25, 0.0, 0.1769], ["Ga", 0.0, 0.75, 0.1769], ["In", 0.25, 0.5, 0.1769], ["Ga", 0.5, 0.25, 0.1769], ["In", 0.75, 0.0, 0.1769], ["Ga", 0.5, 0.75, 0.1769], ["In", 0.75, 0.5, 0.1769], ["As", 0.1151, 0.125, 0.1327], ["As", 0.385, 0.375, 0.1327], ["As", 0.1151, 0.625, 0.1327], ["As", 0.385, 0.875, 0.1327], ["As", 0.6151, 0.125, 0.1327], ["As", 0.885, 0.375, 0.1327], ["As", 0.6151, 0.625, 0.1327], ["As", 0.885, 0.875, 0.1327], ["Ga", 0.0014, 0.0023, 0.0861], ["In", 0.2511, 0.2467, 0.0878], ["Ga", 0.9956, 0.5069, 0.0888], ["In", 0.2464, 0.7534, 0.0854], ["Ga", 0.4991, 0.002, 0.0892], ["In", 0.7595, 0.2402, 0.0872], ["Ga", 0.5024, 0.5015, 0.0903], ["In", 0.7478, 0.75, 0.0862], ["As", 0.1257, 0.3931, 0.0473], ["As", 0.3851, 0.1197, 0.0417], ["As", 0.1102, 0.8788, 0.0369], ["As", 0.4033, 0.6355, 0.0447], ["As", 0.6104, 0.3684, 0.0487], ["As", 0.9096, 0.1377, 0.0388], ["As", 0.6151, 0.8894, 0.0434], ["As", 0.8833, 0.6246, 0.04], ["Ga", 0.0168, 0.3111, 0.9933], ["In", 0.2625, 0.9947, 0.992], ["Ga", 0.9704, 0.7707, 0.9925], ["In", 0.2843, 0.4935, 0.0044], ["Ga", 0.49, 0.2636, 0.0018], ["In", 0.78, 0.9911, 0.0033], ["Ga", 0.4876, 0.7809, 0.9986], ["In", 0.7549, 0.4714, 0.0043], ["O", 0.9386, 0.4596, 0.5872], ["Ge", 0.7079, 0.713, 0.8488], ["O", 0.4141, 0.1478, 0.8293], ["Mg", 0.8298, 0.4068, 0.9253], ["O", 0.5338, 0.2588, 0.6436], ["Mg", 0.2417, 0.9963, 0.674], ["O", 0.2846, 0.3091, 0.4994], ["Mg", 0.5604, 0.5174, 0.8465], ["O", 0.3755, 0.3563, 0.98], ["O", 0.7258, 0.8011, 0.5009], ["Mg", 0.6719, 0.1091, 0.7504], ["Mg", 0.4455, 0.1303, 0.6171], ["Mg", 0.4367, 0.8338, 0.9195], ["Mg", 0.8609, 0.2573, 0.7687], ["Mg", 0.0807, 0.2332, 0.5693], ["O", 0.4254, 0.4878, 0.5812], ["Mg", 0.9347, 0.7655, 0.7979], ["Mg", 0.5912, 0.095, 0.9248], ["Mg", 0.6936, 0.2431, 0.8412], ["O", 0.944, 0.9852, 0.4915], ["Mg", 0.8643, 0.0611, 0.5926], ["Mg", 0.9455, 0.9967, 0.7504], ["O", 0.6788, 0.2754, 0.7799], ["Mg", 0.6362, 0.9325, 0.5906], ["O", 0.7629, 0.7022, 0.9047], ["O", 0.6817, 0.9569, 0.7101], ["O", 0.7308, 0.0218, 0.9443], ["Mg", 0.28, 0.0057, 0.5034], ["Mg", 0.4434, 0.8458, 0.6376], ["O", 0.0258, 0.2869, 0.5175], ["O", 0.3471, 0.7311, 0.6032], ["O", 0.1092, 0.1091, 0.6886], ["Mg", 0.1859, 0.7243, 0.642], ["Mg", 0.124, 0.1774, 0.7428], ["O", 0.4757, 0.9899, 0.9061], ["O", 0.613, 0.6169, 0.4641], ["Mg", 0.6709, 0.4544, 0.4903], ["O", 0.558, 0.2332, 0.9536], ["Mg", 0.0913, 0.637, 0.5174], ["Ge", 0.292, 0.542, 0.6806], ["Mg", 0.2997, 0.2129, 0.5517], ["O", 0.1301, 0.8278, 0.8274], ["Mg", 0.0822, 0.4173, 0.6965], ["Ge", 0.7882, 0.9752, 0.6737], ["O", 0.7081, 0.8693, 0.8634], ["Mg", 0.7155, 0.7242, 0.6479], ["O", 0.6464, 0.0582, 0.468], ["Mg", 0.0073, 0.4474, 0.7697], ["Mg", 0.5664, 0.9641, 0.8536], ["O", 0.3494, 0.2592, 0.895], ["O", 0.9205, 0.9273, 0.6916], ["O", 0.9657, 0.0942, 0.8792], ["O", 0.8294, 0.2824, 0.8862], ["Mg", 0.2112, 0.7356, 0.9465], ["Mg", 0.1196, 0.1377, 0.8965], ["Mg", 0.6225, 0.6155, 0.9224], ["O", 0.9555, 0.6653, 0.8449], ["O", 0.9714, 0.5267, 0.7175], ["O", 0.4787, 0.4511, 0.4875], ["O", 0.2853, 0.0914, 0.6237], ["Mg", 0.4632, 0.2811, 0.499], ["O", 0.4678, 0.2192, 0.5613], ["O", 0.5119, 0.1051, 0.7339], ["O", 0.2383, 0.0998, 0.9414], ["O", 0.2334, 0.5695, 0.9522], ["Mg", 0.1871, 0.8783, 0.7717], ["Mg", 0.3151, 0.3937, 0.7656], ["O", 0.2106, 0.5281, 0.5379], ["Ge", 0.3806, 0.7962, 0.5563], ["Mg", 0.7596, 0.973, 0.5017], ["O", 0.0849, 0.0488, 0.7803], ["Mg", 0.3962, 0.776, 0.7233], ["O", 0.7276, 0.0462, 0.5567], ["Mg", 0.7766, 0.0021, 0.8292], ["Mg", 0.1478, 0.4014, 0.5055], ["O", 0.9288, 0.2194, 0.5926], ["O", 0.833, 0.386, 0.4618], ["O", 0.7649, 0.889, 0.6304], ["O", 0.2821, 0.6874, 0.691], ["O", 0.681, 0.3289, 0.5851], ["Mg", 0.524, 0.9986, 0.6903], ["Mg", 0.6747, 0.8577, 0.7627], ["Mg", 0.3289, 0.582, 0.9001], ["Mg", 0.2718, 0.2662, 0.947], ["O", 0.1446, 0.7864, 0.4979], ["Mg", 0.3488, 0.0858, 0.8893], ["O", 0.9448, 0.5072, 0.9063], ["Mg", 0.121, 0.6525, 0.8384], ["Mg", 0.2009, 0.2201, 0.6486], ["Mg", 0.9523, 0.1808, 0.6891], ["O", 0.0055, 0.3013, 0.7369], ["Mg", 0.0462, 0.1253, 0.5037], ["Mg", 0.1794, 0.6415, 0.7524], ["O", 0.6757, 0.0997, 0.8712], ["O", 0.4249, 0.9017, 0.8284], ["O", 0.2089, 0.0354, 0.86], ["Mg", 0.4582, 0.0155, 0.7841], ["O", 0.9192, 0.3762, 0.8151], ["Mg", 0.4545, 0.7524, 0.8037], ["O", 0.3857, 0.9075, 0.6878], ["O", 0.2907, 0.9113, 0.5522], ["O", 0.3033, 0.7433, 0.7725], ["O", 0.1495, 0.0719, 0.4615], ["O", 0.8482, 0.1656, 0.818], ["O", 0.8416, 0.8431, 0.976], ["O", 0.6849, 0.4575, 0.7249], ["Mg", 0.2716, 0.8711, 0.8532], ["O", 0.4113, 0.8946, 0.473], ["O", 0.565, 0.7614, 0.9498], ["O", 0.6833, 0.4711, 0.9462], ["O", 0.8044, 0.1125, 0.65], ["Mg", 0.7266, 0.8504, 0.928], ["O", 0.0422, 0.3114, 0.6541], ["O", 0.043, 0.7323, 0.9455], ["O", 0.3499, 0.4, 0.8252], ["Mg", 0.6464, 0.1969, 0.5472], ["O", 0.17, 0.1041, 0.5439], ["O", 0.5535, 0.7265, 0.6439], ["Ge", 0.5979, 0.3916, 0.7605], ["O", 0.1859, 0.534, 0.8753], ["O", 0.5266, 0.8378, 0.5562], ["Mg", 0.4638, 0.6082, 0.6213], ["O", 0.8987, 0.9255, 0.8014], ["O", 0.0493, 0.7566, 0.7499], ["O", 0.5553, 0.6959, 0.8485], ["O", 0.8154, 0.3761, 0.6527], ["Mg", 0.9527, 0.6977, 0.7042], ["O", 0.7539, 0.7284, 0.795], ["O", 0.5594, 0.3352, 0.8613], ["Mg", 0.7002, 0.2544, 0.6391], ["O", 0.3978, 0.1214, 0.4868], ["Mg", 0.0397, 0.9776, 0.8326], ["O", 0.1691, 0.8871, 0.6386], ["O", 0.3038, 0.7562, 0.8966], ["Mg", 0.0045, 0.8802, 0.6391], ["Mg", 0.7584, 0.4781, 0.5847], ["Mg", 0.5468, 0.7748, 0.4988], ["Mg", 0.5151, 0.3518, 0.5933], ["Mg", 0.2502, 0.4637, 0.591], ["O", 0.2273, 0.4839, 0.7236], ["Mg", 0.9084, 0.4148, 0.5171], ["Mg", 0.2395, 0.1082, 0.8065], ["O", 0.4653, 0.3442, 0.7424], ["O", 0.5311, 0.9943, 0.6298], ["O", 0.3051, 0.2622, 0.6901], ["Ge", 0.9411, 0.2459, 0.85], ["O", 0.78, 0.6682, 0.7004], ["O", 0.1136, 0.3222, 0.9494], ["Mg", 0.0154, 0.865, 0.5324], ["O", 0.0261, 0.5083, 0.4865], ["O", 0.0118, 0.7125, 0.6469], ["O", 0.2428, 0.2484, 0.7742], ["O", 0.1933, 0.5318, 0.6411], ["O", 0.7746, 0.5174, 0.5286], ["O", 0.0878, 0.2746, 0.8587], ["Mg", 0.1025, 0.4818, 0.9228], ["O", 0.3925, 0.6987, 0.5151], ["Mg", 0.8157, 0.1153, 0.9051], ["O", 0.6381, 0.2851, 0.4977], ["Mg", 0.9436, 0.6352, 0.6017], ["Ge", 0.9324, 0.3454, 0.6209], ["O", 0.4853, 0.5272, 0.9029], ["O", 0.9638, 0.7087, 0.5481], ["O", 0.3494, 0.8397, 0.9742], ["O", 0.2133, 0.304, 0.5917], ["O", 0.4267, 0.4985, 0.6667], ["Mg", 0.4475, 0.3382, 0.6836], ["O", 0.6357, 0.9954, 0.7945], ["O", 0.5656, 0.5138, 0.7878], ["O", 0.1331, 0.5263, 0.7952], ["Mg", 0.6596, 0.6271, 0.75], ["Mg", 0.8162, 0.5025, 0.6955], ["O", 0.9984, 0.9599, 0.5842], ["Ge", 0.4197, 0.2873, 0.8489], ["O", 0.3027, 0.017, 0.7614], ["Mg", 0.929, 0.674, 0.9049], ["Mg", 0.3779, 0.5328, 0.5257], ["Mg", 0.5409, 0.3813, 0.9246], ["O", 0.775, 0.6382, 0.6007], ["O", 0.7252, 0.5537, 0.8518], ["O", 0.8767, 0.3591, 0.9791], ["Mg", 0.1808, 0.4105, 0.8371], ["O", 0.8412, 0.1261, 0.7328], ["Mg", 0.1846, 0.9887, 0.5908], ["Mg", 0.363, 0.1768, 0.737], ["O", 0.5441, 0.7586, 0.7523], ["Mg", 0.8843, 0.5133, 0.8493], ["Mg", 0.7971, 0.6807, 0.5395]]}, "definitions": "The barrier for holes is the channel's valence edge less the insulator's, and that for electrons is the insulator's conduction edge less the channel's. By our own rule, the glass's valence edge passes over one filled level for every 20 anions, which in oxides usually puts it 0.2 to 0.7 eV under the highest, and with nitrogen can put it further. Its conduction edge passes over up to as many empty levels that are spread over fewer than ten atoms.", "run_times": ["r²SCAN and HSE06 on the channel's crystal in our DFT code (8 atoms): 279 s on 16 vCPUs (AMD EPYC).", "melt, quench and vibrations of the glass with PET-MAD, 6 runs (128 atoms): 1,660 to 3,538 s each on 4 vCPUs (AMD EPYC, Intel Xeon).", "r²SCAN relaxation of the glass in our DFT code, 6 runs (128 atoms): 88 to 801 s each on 16 vCPUs (AMD EPYC, Intel Xeon).", "levels of the glass in our DFT code, once with HSE06 and twice with dielectric-dependent PBE0, 6 runs (128 atoms): 299 to 597 s each on 16 vCPUs (AMD EPYC, Intel Xeon).", "melt and quench of the insulator on the channel with PET-MAD, 10 runs (276 atoms): 666 to 2,208 s each on 16 vCPUs (AMD EPYC, Intel Xeon).", "r²SCAN relaxation of the stack in our DFT code, 10 runs (276 atoms): 274 to 683 s each on 16 vCPUs (AMD EPYC, Intel Xeon)."]}